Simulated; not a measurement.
{"material": "amorphous Si₀.₈Zr₀.₂O₂ on monolayer MoS₂", "family": "amorphous insulators on monolayer channels", "design": {"channel": "MoS2", "host": "Si", "guest": "Zr", "share": 0.2, "nitrogen": 0}, "what": "one cell of amorphous Si₀.₈Zr₀.₂O₂", "formula": "Zr7O70Si28", "method": "Quenched from the melt with the learned potential PET-MAD, which also gave the vibrations, and relaxed with its cell in r²SCAN (our DFT code). The gap with vibrations is from one snapshot, so its difference from the gap at rest is noisy. A gap is at Γ. It passes over one filled level for every 20 anions, and up to as many empty ones that are spread over fewer than ten atoms. The optical permittivity is from r²SCAN in VASP.", "check_against_measurements": {"summary": "This method failed its check, against 20 barriers for holes by photoemission on MoS₂ and WS₂ of one or more layers. A change of insulator was 1.31 eV off (root mean square), where 0.5 was allowed and predicting no change gives 1.28. The values were 1.0 eV off, and the worst, one each of TiO₂ and ZnO, 2.5 eV. Three changes of channel on silica were 0.95 eV off, against 0.57. Six conduction edges by internal photoemission were from 0.4 eV too low to 1.4 eV too high. These figures are from before hydrogen was tethered to the anions in the melt. The channel's gap, which the barrier for electrons subtracts, is unchecked, as are the density, the permittivity and the bonds.", "properties": {}}, "caveats": ["By our own rule, a cell is partly crystallised if its cations' strongest Bragg peak is over half a perfect crystal's. Glassy ones have 0.15 to 0.4 of it, and some lie between.", "The hybrid's gaps of these glasses can miss those of real films by about 2 eV either way. Silica's is 9.9 eV against a measured 8.9 (Afanas'ev and Stesmans, 2000)."], "quench_ps": 13.8, "partly_crystallised": false, "density_g_cm3": 2.761, "optical_permittivity_zz": 2.493, "gap_ev": {"r2scan": 5.617, "hse06": 6.631, "dielectric_dependent_pbe0": 8.965, "dielectric_dependent_pbe0_with_vibrations": 8.904}, "cations": {"Si": {"anions_around": 4.0, "median_bond_angstrom": 1.622}, "Zr": {"anions_around": 5.286, "median_bond_angstrom": 1.996}}, "largest_force_left_ev_angstrom": 0.037, "structure_from_learned_potential": {"lattice_angstrom": [[11.586, 0.0, 0.0], [0.0, 11.586, 0.0], [0.0, 0.0, 11.586]], "sites_fractional": [["O", 0.1213, 0.9974, 0.5554], ["O", 0.7716, 0.4496, 0.6507], ["O", 0.3483, 0.437, 0.1117], ["O", 0.428, 0.0965, 0.3029], ["O", 0.1513, 0.6164, 0.0102], ["O", 0.5243, 0.631, 0.8997], ["Si", 0.8485, 0.2858, 0.9665], ["Si", 0.0349, 0.2913, 0.4793], ["Si", 0.4976, 0.0783, 0.1824], ["Si", 0.2743, 0.9991, 0.1109], ["Si", 0.3747, 0.5449, 0.6281], ["Si", 0.4488, 0.6388, 0.3989], ["Si", 0.8749, 0.107, 0.3522], ["O", 0.2005, 0.3527, 0.9633], ["O", 0.5691, 0.4661, 0.1275], ["O", 0.0169, 0.8291, 0.3693], ["Si", 0.2002, 0.1125, 0.5566], ["O", 0.7406, 0.1365, 0.3793], ["O", 0.9345, 0.6557, 0.0606], ["Si", 0.7235, 0.3385, 0.7244], ["O", 0.5769, 0.1893, 0.1562], ["O", 0.6951, 0.7666, 0.2334], ["Zr", 0.9486, 0.4769, 0.7089], ["Si", 0.4478, 0.5221, 0.1667], ["O", 0.7993, 0.1639, 0.0235], ["O", 0.6216, 0.8003, 0.7993], ["O", 0.4008, 0.0542, 0.0814], ["O", 0.7862, 0.8036, 0.4357], ["O", 0.106, 0.3796, 0.3937], ["O", 0.7301, 0.9804, 0.8569], ["Zr", 0.6797, 0.0961, 0.5369], ["Si", 0.3207, 0.4201, 0.9753], ["O", 0.1384, 0.1723, 0.8364], ["Si", 0.4421, 0.0927, 0.6728], ["O", 0.889, 0.8054, 0.8847], ["O", 0.1249, 0.7281, 0.1852], ["O", 0.4034, 0.4244, 0.6924], ["O", 0.4568, 0.2103, 0.7429], ["Si", 0.469, 0.3406, 0.7833], ["O", 0.2725, 0.9377, 0.3852], ["O", 0.7642, 0.9429, 0.1044], ["O", 0.3033, 0.0828, 0.6492], ["O", 0.5511, 0.7372, 0.3995], ["Si", 0.3939, 0.6504, 0.8537], ["O", 0.4109, 0.6488, 0.1218], ["O", 0.5119, 0.0998, 0.5512], ["O", 0.0236, 0.593, 0.6106], ["Si", 0.6352, 0.9334, 0.7597], ["O", 0.507, 0.9943, 0.7528], ["O", 0.1199, 0.6065, 0.4024], ["Si", 0.0953, 0.8734, 0.6161], ["O", 0.9202, 0.507, 0.3623], ["O", 0.7146, 0.5953, 0.408], ["Zr", 0.2758, 0.7287, 0.0612], ["O", 0.9642, 0.2057, 0.3929], ["O", 0.0667, 0.5116, 0.1983], ["O", 0.422, 0.3456, 0.9138], ["O", 0.1668, 0.766, 0.5484], ["O", 0.113, 0.2223, 0.5744], ["O", 0.5959, 0.8121, 0.029], ["Si", 0.1387, 0.6259, 0.5423], ["O", 0.7372, 0.6574, 0.9494], ["O", 0.918, 0.5808, 0.8407], ["O", 0.6045, 0.3722, 0.7853], ["O", 0.2412, 0.5442, 0.5867], ["O", 0.8172, 0.3131, 0.8288], ["Si", 0.2957, 0.0646, 0.3346], ["Si", 0.1002, 0.298, 0.8847], ["Si", 0.6214, 0.7272, 0.9202], ["Zr", 0.6668, 0.3364, 0.1675], ["O", 0.2202, 0.0775, 0.215], ["O", 0.3385, 0.7662, 0.9069], ["Si", 0.8642, 0.9423, 0.8715], ["Zr", 0.7904, 0.4515, 0.45], ["O", 0.1935, 0.9814, 0.0002], ["Si", 0.0549, 0.4973, 0.3364], ["O", 0.8888, 0.0002, 0.4417], ["Si", 0.8503, 0.05, 0.0891], ["O", 0.9606, 0.8428, 0.5873], ["O", 0.4579, 0.5674, 0.5201], ["O", 0.4595, 0.5336, 0.3053], ["Si", 0.6886, 0.7264, 0.3693], ["O", 0.3275, 0.7011, 0.3768], ["O", 0.2552, 0.1515, 0.4345], ["Si", 0.0603, 0.6238, 0.1133], ["O", 0.8996, 0.0841, 0.2151], ["O", 0.2895, 0.8697, 0.167], ["O", 0.9395, 0.3675, 0.5484], ["O", 0.0674, 0.3819, 0.7792], ["O", 0.9373, 0.9966, 0.9893], ["O", 0.6957, 0.9571, 0.6357], ["Zr", 0.1894, 0.797, 0.3381], ["O", 0.9449, 0.0039, 0.7791], ["O", 0.3897, 0.6522, 0.7155], ["O", 0.3234, 0.5401, 0.9033], ["Si", 0.6537, 0.8663, 0.1441], ["Si", 0.8743, 0.6733, 0.9339], ["Si", 0.9132, 0.862, 0.455], ["O", 0.1404, 0.8839, 0.7467], ["O", 0.9876, 0.2806, 0.9685], ["O", 0.7899, 0.3764, 0.0526], ["O", 0.5682, 0.9585, 0.2025], ["O", 0.7173, 0.3625, 0.3275], ["O", 0.7153, 0.2304, 0.6355], ["Zr", 0.1012, 0.0101, 0.8577]]}, "structure_after_r2scan": {"lattice_angstrom": [[11.566, -0.139, -0.47], [-0.139, 11.707, 0.461], [-0.47, 0.461, 11.342]], "sites_fractional": [["O", 0.1285, 0.9833, 0.5461], ["O", 0.7642, 0.4527, 0.6379], ["O", 0.3654, 0.439, 0.1266], ["O", 0.4292, 0.094, 0.3006], ["O", 0.1587, 0.6253, 0.0038], ["O", 0.5245, 0.637, 0.9049], ["Si", 0.8514, 0.2841, 0.9682], ["Si", 0.025, 0.288, 0.4891], ["Si", 0.4916, 0.0848, 0.1764], ["Si", 0.2711, 0.9993, 0.1043], ["Si", 0.3679, 0.5381, 0.6356], ["Si", 0.4523, 0.6353, 0.4081], ["Si", 0.8635, 0.1096, 0.3489], ["O", 0.2128, 0.3456, 0.9863], ["O", 0.5807, 0.4899, 0.1345], ["O", 0.0202, 0.8236, 0.3574], ["Si", 0.1991, 0.1025, 0.5482], ["O", 0.7285, 0.1183, 0.3768], ["O", 0.9412, 0.6396, 0.0582], ["Si", 0.718, 0.3419, 0.7188], ["O", 0.5733, 0.1963, 0.1524], ["O", 0.6676, 0.7632, 0.2274], ["Zr", 0.9404, 0.48, 0.7195], ["Si", 0.4588, 0.536, 0.1727], ["O", 0.7923, 0.158, 0.9935], ["O", 0.6214, 0.8074, 0.786], ["O", 0.3873, 0.0721, 0.0709], ["O", 0.7904, 0.8039, 0.4221], ["O", 0.1045, 0.3742, 0.4072], ["O", 0.7549, 0.9773, 0.842], ["Zr", 0.6462, 0.1214, 0.5238], ["Si", 0.3323, 0.4174, 0.9889], ["O", 0.1436, 0.1811, 0.856], ["Si", 0.4359, 0.1022, 0.6916], ["O", 0.9098, 0.8078, 0.8858], ["O", 0.1318, 0.729, 0.176], ["O", 0.3954, 0.4178, 0.7098], ["O", 0.44, 0.2046, 0.7766], ["Si", 0.4692, 0.3344, 0.8044], ["O", 0.2777, 0.9324, 0.3894], ["O", 0.7513, 0.9521, 0.119], ["O", 0.2918, 0.0765, 0.6696], ["O", 0.559, 0.7294, 0.4177], ["Si", 0.3904, 0.649, 0.8534], ["O", 0.409, 0.6586, 0.1186], ["O", 0.4818, 0.1314, 0.5622], ["O", 0.0149, 0.5893, 0.6067], ["Si", 0.6428, 0.9422, 0.7538], ["O", 0.5178, 0.0043, 0.7639], ["O", 0.1096, 0.6025, 0.4], ["Si", 0.1042, 0.8557, 0.6106], ["O", 0.9168, 0.4869, 0.3394], ["O", 0.7246, 0.5924, 0.3998], ["Zr", 0.2755, 0.7478, 0.0496], ["O", 0.9385, 0.2159, 0.4009], ["O", 0.0866, 0.5062, 0.1989], ["O", 0.438, 0.3484, 0.9384], ["O", 0.1708, 0.7537, 0.5468], ["O", 0.1114, 0.2019, 0.5739], ["O", 0.5899, 0.828, 0.0112], ["Si", 0.1308, 0.6171, 0.5425], ["O", 0.74, 0.676, 0.9549], ["O", 0.9007, 0.5878, 0.8344], ["O", 0.6056, 0.3596, 0.7884], ["O", 0.2319, 0.5315, 0.5918], ["O", 0.8254, 0.328, 0.8243], ["Si", 0.2961, 0.0596, 0.3311], ["Si", 0.1041, 0.2978, 0.9053], ["Si", 0.6198, 0.7377, 0.9164], ["Zr", 0.6619, 0.3453, 0.1636], ["O", 0.2153, 0.0711, 0.2031], ["O", 0.3382, 0.7646, 0.8923], ["Si", 0.8902, 0.9442, 0.8818], ["Zr", 0.7943, 0.4453, 0.4441], ["O", 0.2009, 0.9608, 0.983], ["Si", 0.0545, 0.4898, 0.3341], ["O", 0.9093, 0.9951, 0.419], ["Si", 0.8405, 0.0531, 0.0862], ["O", 0.9676, 0.8312, 0.5781], ["O", 0.4528, 0.5548, 0.5314], ["O", 0.4725, 0.5413, 0.3142], ["Si", 0.687, 0.7231, 0.3681], ["O", 0.3295, 0.6952, 0.3776], ["O", 0.2561, 0.1433, 0.4272], ["Si", 0.0734, 0.6205, 0.1084], ["O", 0.8831, 0.111, 0.2081], ["O", 0.2967, 0.8733, 0.1719], ["O", 0.9415, 0.3624, 0.5609], ["O", 0.0677, 0.3931, 0.7989], ["O", 0.931, 0.9896, 0.0126], ["O", 0.6769, 0.9793, 0.6195], ["Zr", 0.1926, 0.7939, 0.3339], ["O", 0.9777, 0.0095, 0.7946], ["O", 0.385, 0.6483, 0.7116], ["O", 0.3238, 0.5344, 0.9036], ["Si", 0.6378, 0.8738, 0.1374], ["Si", 0.8749, 0.6767, 0.93], ["Si", 0.9207, 0.8581, 0.4384], ["O", 0.1499, 0.8653, 0.745], ["O", 0.9914, 0.2788, 0.9848], ["O", 0.7909, 0.3625, 0.0551], ["O", 0.552, 0.9604, 0.1893], ["O", 0.7026, 0.3501, 0.3356], ["O", 0.7049, 0.2388, 0.6312], ["Zr", 0.1464, 0.019, 0.8185]]}, "run_times": ["r²SCAN and HSE06 on the channel in our DFT code, 2 runs (3 to 12 atoms): 8 to 30 s each on 16 vCPUs (AMD EPYC, Intel Xeon).", "melt, quench and vibrations of the glass with PET-MAD, 6 runs (105 atoms): 2,096 to 2,919 s each on 4 vCPUs (AMD EPYC).", "r²SCAN relaxation of the glass in our DFT code, 6 runs (105 atoms): 147 to 298 s each on 16 vCPUs (AMD EPYC, Intel Xeon).", "levels of the glass in our DFT code, once with HSE06 and twice with dielectric-dependent PBE0, 6 runs (105 atoms): 172 to 448 s each on 16 vCPUs (AMD EPYC, Intel Xeon).", "melt and quench of the film with PET-MAD, 16 runs (132 atoms): 1,744 to 2,681 s each on 4 vCPUs (AMD EPYC).", "relaxation of the sheet on the film with PET-MAD and D3, 16 runs (168 atoms): 246 to 754 s each on 4 vCPUs (AMD EPYC, Intel Xeon).", "r²SCAN+rVV10 relaxation of the stack in our DFT code, 16 runs (168 atoms): 66 to 124 s each on 16 vCPUs (AMD EPYC, Intel Xeon)."]}